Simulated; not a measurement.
{"formula": "CaLaY", "space_group": "I4mm", "property": "relaxed structure and formation energy", "method": {"name": "r²SCAN", "program": "our DFT code", "known_error": "On alloys and other crystals with few anions or none in our tests, it missed measured formation enthalpies by 0.05 eV per atom and volumes by 1.5% on average. Its competing phases and elements may have used any of our builds. Put on one zero, their energies agreed within 0.13 meV per atom in nine of ten, but about one magnetic run in fifty ended in another state."}, "notes": ["A learned potential took the relaxation's first steps, and DFT finished it. No distortion of lower symmetry was looked for, except any that an order of spins or orbitals brings, so the crystal may be unstable against one.", "The hull is built from a list of measured and predicted phases of these elements, in the same method. Most of those were relaxed by a learned potential and then loosely by DFT, which in a few left the potential's cell as it was.", "In our tests the cohesive energies of 22 transition metals missed by 0.4 eV per atom on average, and a compound carries its elements' errors in proportion.", "The states at the Fermi level are averaged over about 0.1 eV.", "The formation energy is relative to fcc Ca, double hcp La and hcp Y (ferromagnetic in r²SCAN, unlike the real metal; the moments lower that metal by about 40 meV per Y atom).", "Our list of phases has no other structure of this formula, so none was compared.", "r²SCAN can give a metal moments that are too large, or that the real one lacks, and can choose the wrong order."], "structure": {"cell": {"a": 3.748, "c": 16.333}, "sites": [["Ca", "2a", 0, 0, 0], ["La", "2a", 0, 0, 0.3211], ["Y", "2a", 0, 0, 0.6699]], "relaxed_in": "r²SCAN", "before_relaxation": {"source": "a calculated one from the Alexandria database", "space_group": "I4mm", "cell": {"a": 3.738, "c": 15.872}, "sites": [["Ca", "2a", 0, 0, 0], ["La", "2a", 0, 0, 0.3203], ["Y", "2a", 0, 0, 0.6699]]}}, "values": {"formation_energy_eV_per_atom": 0.059, "energy_above_hull_meV_per_atom": 59, "cohesive_energy_eV_per_atom": 3.32, "band_gap_eV": 0.0, "states_at_fermi_level_per_eV_per_atom": 1.01, "unenhanced_sommerfeld_coefficient_mJ_per_K2_per_mol_of_atoms": 2.38, "density_g_per_cm3": 3.88, "volume_Å3_per_atom": 38.23, "magnetic_order": "antiferromagnetic", "kind_of_order_is_decided_in_this_method": true, "net_moment_μB_per_formula_unit": 0.0, "dimensions_of_bonding": 3, "is_polar": true, "nearest_neighbours_Å": {"La–Y": 3.62, "Ca–Ca": 3.75}, "neighbours": {"Ca": "4 Ca at 3.75 Å, 4 Y at 3.84 Å and 4 La at 3.94 Å [cuboctahedron]", "La": "4 Y at 3.62 Å, 4 La at 3.75 Å and 4 Ca at 3.94 Å [cuboctahedron]", "Y": "4 La at 3.62 Å, 4 Y at 3.75 Å and 4 Ca at 3.84 Å [cuboctahedron]"}, "lowest_mixture_of_other_formulas": [{"formula": "Ca", "share_of_atoms": 0.333}, {"formula": "La", "share_of_atoms": 0.333}, {"formula": "Y", "share_of_atoms": 0.333}], "energy_above_that_mixture_meV_per_atom": 59}, "repeats": [{"of": "relaxation and ground state", "report": ["VASP relaxed CaLaY again in r²SCAN, from our DFT code's structure and magnetic order, with VASP's own PAW files and energies of the elements. Our DFT code's values are in brackets.", "It has space group I4mm, with a = 3.737 Å (3.748 Å), c = 16.380 Å (16.333 Å), and no atom shifted by more than 0.012 Å within the cell.", "Formation energy: 0.063 eV per atom (0.059).", "Volume: 38.13 Å³ per atom (38.23).", "Gap: 0.00 eV (0.00).", "Largest site moment: 0.10 μB (0.06).", "The repeat started only from the ground state's magnetic order, so it doesn't test which order is lowest."], "run_times": {"this_calculation": ["The learned potential PET-OMat, finite-difference Hessian to precondition DFT's relaxation (6 atoms): 15 s on 4 vCPUs (Intel Xeon)."]}}], "run_times": {"relaxation_and_ground_state": ["The learned potential PET-MAD, first guess at the structure, which DFT may not use (3 atoms): 11 s on 4 vCPUs (AMD EPYC).", "Our DFT code, r²SCAN single point, 6 runs: from 14 s (3 atoms, 512 k-points, light settings) to 53 s (6 atoms, 256 k-points, spin-polarised, light settings) on 4 vCPUs (Intel Xeon), summing to 2.9 min.", "Our DFT code, r²SCAN single point, 2 runs (6 atoms, 288 k-points, spin-polarised, light settings): 22 to 50 s each on 16 vCPUs (Intel Xeon).", "Our DFT code, r²SCAN relaxation (3 atoms, 400 k-points, spin-polarised, 6 steps): 72 s on 4 vCPUs (Intel Xeon).", "Our DFT code, r²SCAN relaxation, 2 runs (spin-polarised): 42 s (3 atoms, 1,944 k-points, 4 steps) and 73 s (6 atoms, 972 k-points, 5 steps) on 16 vCPUs.", "Our DFT code, r²SCAN relaxation (6 atoms, 450 k-points, spin-polarised, 8 steps): 15 min on 16 vCPUs (Intel Xeon).", "Our DFT code, r²SCAN single point with band energies, 2 runs (6 atoms, 450 k-points, bands at 282 k-points, spin-polarised): 76 to 95 s each on 16 vCPUs (Intel Xeon).", "Our DFT code, r²SCAN single point with band energies, 2 runs (6 atoms, 450 k-points, bands at 282 k-points, spin-polarised): 4.2 to 6.4 min each on 16 vCPUs (Intel Xeon).", "Together these used 8.6 vCPU-hours."]}}